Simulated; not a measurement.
{"formula": "Al2Si4O11", "space_group": "P-1", "property": "point defect", "of": {"defect": "Si vacancy", "site_is_one_of": [["Si", "2i", 0.2324, 0.5103, 0.7021], ["Si", "2i", 0.4129, 0.137, 0.2993]]}, "method": {"name": "r²SCAN+rVV10 supercell at one k-point, searched from several starting structures in PBEsol, corrected for its size, and set against HSE06's band edges", "program": "VASP 6.6.1, with our DFT code for the band edges and the permittivity, and pydefect 0.10.1 for the correction", "known_error": "This sort of defect wasn't checked systematically, but donors' levels deeper than 0.1 eV were 0.4 eV from measured ones on average, and anion vacancies' 0.6 eV; formation energies were 0.5 eV off for Schottky and Frenkel pairs, nearly all in halides, and a like calculation of neutral oxygen vacancies was 0.8 eV off."}, "notes": ["Charges from +2 to −4 were calculated, in a supercell of 68 atoms whose images lie 10.4 Å apart. There, at one mean-value k-point, away from Γ, VASP relaxed 46 defect structures with PBEsol, and then, with r²SCAN+rVV10, the best at each charge that the defect held. A relaxation stops, often at its first step in the second functional, once it is predicted to gain under 4 meV more in the first or 8 meV in the second, and that gain is counted. One that runs out of steps may have up to 50 meV left. The size correction (after Kumagai and Oba) uses a static permittivity of 4.1 to 5.8 by axis.", "Only the nearest neighbours are listed, so longer bonds may be left out.", "The remaining notes are on the crystal's structure and ground state.", "The gap in r²SCAN+rVV10 is typically 20 to 30% too narrow, by our tests."], "caution": "Some of these results are doubtful; see the notes after them.", "values": {"stable_charges": null, "transition_levels": null, "formation_energy_with_fermi_level_at_valence_band_top_eV": null, "formation_energy_with_fermi_level_in_mid_gap_eV": null}, "structure": {"cell": {"a": 5.182, "b": 5.189, "c": 9.364, "alpha": 85.86, "beta": 79.27, "gamma": 61.36}, "sites": [["Al", "2i", 0.1879, 0.1873, -0.0002], ["Si", "2i", 0.2324, 0.5103, 0.7021], ["Si", "2i", 0.4129, 0.137, 0.2993], ["O", "1a", 0, 0, 0], ["O", "2i", 0.0613, 0.2812, 0.3687], ["O", "2i", 0.1163, 0.4895, 0.8749], ["O", "2i", 0.3998, 0.1813, 0.6319], ["O", "2i", 0.461, 0.6432, 0.6755], ["O", "2i", 0.449, 0.0757, 0.1259]], "relaxed_in": "r²SCAN+rVV10", "starting_structure": "a measured one from the Crystallography Open Database"}, "ground_state": {"method": "r²SCAN+rVV10", "program": "our DFT code", "energy_above_hull_meV_per_atom": 56, "magnetic_order": "none"}, "notes_on_the_results": {"notes": ["The band edges are HSE06's, by our DFT code, 6.1 eV apart. Aligned by the mean electrostatic potential, HSE06's valence-band top lies 0.84 eV below r²SCAN+rVV10's, and its conduction-band bottom 0.44 eV above r²SCAN+rVV10's, whose gap is 4.84 eV with the supercell's settings. Unless it is said below, a deep level stays put while those edges move, so its depth changes by that edge's shift.", "The defect's levels aren't settled, since at a charge of −2 and −3 the whole cell rearranged. Started from the same rearrangement, the perfect supercell gains nothing that matters in PBEsol, so the rearrangement is the defect's own, and reaches too far for this cell.", "The study goes on without counting those runs of the defect, so none of the numbers below is settled. As the Fermi level rises through the gap, the defect's charge goes from +1 to 0, then −3. (+1/0) lies 0.56 eV above the valence-band top and 5.55 eV below the conduction-band bottom. (0/−3) isn't settled: it comes out 2.64 eV above the valence-band top and 3.48 eV below the conduction-band bottom, but would move towards the trapped hole's level by as much as that one is too deep, divided by its change of charge. The crossing (0/−4) doesn't depend on that, and lies 3.58 eV above the valence-band top.", "At a charge of −4, its 4 nearest O (at first 1.62 Å away) move by up to 0.6 Å outwards. At a charge of 0, one O atom nearby moves 1.7 Å, into the empty site, and then has 2 O at 1.45 Å, while one other O atom moves 0.8 Å towards the site. At a charge of +1, with one unpaired electron and 59% of the atoms' spin on one O, one O atom nearby moves 1.7 Å, into the empty site, and then has 2 O at 1.42 Å. At a charge of −3 the defect has the trapped hole. 87% of its orbital is on one O, with 6% on another O nearby. The first O's bond to Si, of 1.54 Å, lengthens by 0.09 Å. A bond breaks between one O and one Si, which part from 1.98 to 2.72 Å.", "Formation energy, not settled: 5.96 eV with the Fermi level in mid-gap (6.66 eV at the valence-band top and −3.21 eV at the conduction-band bottom), under the conditions of growth that favour the defect most, with a chemical potential, counted from the element at 0 K, of −6.96 eV for Si, in equilibrium with O₂ gas at 1000 K and 1 bar and solid SiO₂ from the Materials Project. Under the conditions that favour it least, it costs 6.96 eV more. Where the energy is below zero, the defect would form until it had moved the Fermi level. These energies put the crystal 56 meV per atom above its competing phases of other formulas, so it is taken as level with them, which narrows the chemical potentials' range or fixes them.", "At a charge of 0 the defect can capture an electron from the conduction-band bottom, which frees 3.29 eV. Its luminescence isn't settled, since its levels aren't, so these numbers are only for information. The atoms then move, by 6.2 amu^½ Å in mass-weighted distance, and give 3.61 eV to phonons, which is more than that, so it gives off no light. Of that relaxation, 0.31 eV is the correction for the cell's size, mostly for the ions' polarisation beyond it. The motion and its forces are only those within the cell. By the forces that set off that motion, the phonons' mean energy is 50 meV, and so the Huang–Rhys factor is 72. The two states' parabolas cross 0.01 eV up, which is the classical barrier to capture without light. Any error in HSE06's gap passes into these energies. This capture is at the level (0/−1), 2.83 eV above the valence-band top and 3.29 eV below the conduction-band bottom. That isn't among the levels above, since the state at a charge of −1 misses being stable by 0.19 eV where it comes nearest. In that state, with one unpaired electron and 72% of the atoms' spin on one O, one O atom nearby moves 1.6 Å, and then has 1 O at 1.39 Å, while one other O atom moves 0.9 Å towards the site.", "At a charge of +2, 0, −1, −2 and −3 at least one starting structure didn't settle, or rearranged the whole cell, and is left out. It didn't settle on every site, so a lower one may have been missed. At a charge of −2 or above, the vacancy's holes can bond the anions around it in many ways. So further starting structures brought those anions together, or moved one towards the empty site. The most promising new structures, if any, were also relaxed in r²SCAN+rVV10, and count where it finds them clearly lower. A still lower one isn't ruled out. (+1/0) lies inside r²SCAN+rVV10's own valence band, and is in the gap only if it really stays put while that edge moves to HSE06's.", "These further numbers aren't settled. States at a charge of −2 and −3 aren't counted, since the whole cell rearranged. If they are counted, then by r²SCAN+rVV10's own states, at +2, +1, 0, −1, −2, −3 and −4, without the trapped one, (0/−2) lies 2.81 eV above the valence-band top, (−2/−3) lies 2.53 eV below the conduction-band bottom and (−3/−4) lies 0.99 eV below the conduction-band bottom."]}, "run_times": {"this_property": ["Our DFT code, r²SCAN single point (17 atoms, 60 k-points): 8 s on 4 vCPUs (AMD EPYC).", "Our DFT code, r²SCAN single point (17 atoms, 196 k-points): 7 s on 16 vCPUs (AMD EPYC).", "Our DFT code, r²SCAN single point with band energies, 2 runs (17 atoms): 7 s (60 k-points, bands at 132 k-points) and 7 s (108 k-points, bands at 4 k-points) on 16 vCPUs (AMD EPYC).", "Our DFT code, r²SCAN single point with band energies (17 atoms, 60 k-points, bands at 7 k-points): 7 s on 4 vCPUs (AMD EPYC).", "Our DFT code, HSE06 single point with band energies (17 atoms, 30 k-points, bands at 1 k-point): 54 s on 16 vCPUs (AMD EPYC).", "Our DFT code, r²SCAN DFPT Γ-point phonons, permittivity and Born charges with their ground state (17 atoms, 60 k-points, further k-points of its own for the field's response): 27 s on 16 vCPUs (AMD EPYC).", "pydefect, finite-size charge corrections, 44 runs: 2 to 5 s each on 4 vCPUs (AMD EPYC), summing to 1.9 min.", "Its runs, timed or not, include those on the perfect crystal, and any on an element, but not those behind its hull of competing phases."]}}